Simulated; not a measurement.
{"formula": "Li2CaSiO4", "space_group": "I-42m", "property": "orbital make-up of the electronic states", "method": {"name": "r²SCAN, with Löwdin's projections of the states", "program": "our DFT code", "known_error": "In our tests on 61 crystals, our DFT code and VASP agreed within 0.05 eV on a centre and 1 point on a share nine times in ten, but another choice of orbitals often changes a share by 10 to 60% of itself, and typically moves a centre by 0.1 eV, or by 0.3 for an early metal's d and 0.7 for a metal's p."}, "notes": ["Our DFT code projects the states on free atoms' orbitals, made orthogonal by Löwdin's method, and our own script averages over energy, so counts and shares are approximate.", "A shell's centre is the mean energy of the middle 80% of its filled states, over all its element's atoms, and its marks are the means around their 10% and 90% points. Its count includes its share of the bonds, so a formally empty shell has one too.", "What a shell has below the lowest energy that is counted, as in the 2s bands of N, O and F, is left out, so its count can be short.", "Energies are from the valence-band top, and states are counted down to −12 eV. A shell may have gaps between its marks, so its centre is a mean and needn't be a level. Weight in a distant band can pull a mark far out, and the centre too.", "The shares of the highest filled and the lowest empty state are means over any states that are degenerate with them. Those within 0.3 eV can differ, since a flatter band nearby can outweigh that state.", "The empty d shell of Ca is projected on for the shares, and not for the counts.", "The d shell of Ca is wide enough to take in part of the neighbours' states, so its weight in the filled states can be too high.", "The remaining notes are on the crystal's structure and ground state.", "The gap in r²SCAN is typically 20 to 30% too narrow, by our tests."], "caution": "Some of these results are doubtful; see the notes after them.", "structure": {"cell": {"a": 5.029, "c": 6.459}, "sites": [["Li", "4d", 0, 0.5, 0.25], ["Ca", "2a", 0, 0, 0], ["Si", "2b", 0, 0, 0.5], ["O", "8i", 0.1905, 0.1905, 0.3571]], "relaxed_in": "r²SCAN", "starting_structure": "a measured one from the Crystallography Open Database"}, "values": {"filled_shells": {"Si 3p": {"electrons_per_atom": 0.9, "centre_eV": -3.56, "lower_mark_eV": -4.2, "upper_mark_eV": -2.3}, "O 2p": {"electrons_per_atom": 5.3, "centre_eV": -1.95, "lower_mark_eV": -4.3, "upper_mark_eV": -0.5}}, "shares_within_0.3_eV_of_the_valence_band_top_percent": {"O 2p": 97, "Ca 3d": 1, "the rest": 2}, "shares_within_0.3_eV_of_the_conduction_band_bottom_percent": {"O 2p": 3, "Ca 3d": 1, "the rest": 96}, "shares_of_the_highest_filled_state_percent": {"O 2p": 99, "the rest": 1}, "shares_of_the_lowest_empty_state_percent": {"O 2p": 1, "Ca 3d": 1, "the rest": 99}}, "ground_state": {"method": "r²SCAN", "program": "our DFT code", "energy_above_hull_meV_per_atom": 0, "magnetic_order": "none"}, "notes_on_the_results": {"notes": ["The rest of the states lies in shells that aren't named, such as most elements' outer s, or in no orbital, as between the atoms. At the conduction-band bottom it is so large that the named shells are a poor description. Most metals' empty p shells aren't projected on, so their neighbours' counts and shares take in part of that weight."]}, "run_times": {"this_property": ["Our DFT code, r²SCAN single point with density of states, 2 runs (8 atoms, 7×7×7 k-mesh, 16×16×16 k-mesh for the density of states): 10 to 12 s each on 16 vCPUs (AMD EPYC).", "Of these, the runs added for the analysis of the shells (methods run: r²SCAN) used 3.2 vCPU-minutes.", "Of these, the runs added for the analysis of the band edges (methods run: r²SCAN) used 2.7 vCPU-minutes.", "A calculation may also rest on runs that weren't added for it."]}}